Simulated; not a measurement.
{"material": "amorphous Sn₃₈Zn₃₃Ga₂₉ oxide", "family": "amorphous oxide semiconductors", "design": {"base": "Zn", "second": "Ga", "second_percent": 29, "third": "Sn", "third_percent": 38, "fourth": null, "fourth_percent": 0}, "nominal_atomic_percent": {"Ga": 11.49, "O": 60.4, "Sn": 15.05, "Zn": 13.07}, "method": "One cell of this glass, which learned potentials quenched from the melt and DFT then relaxed. One cell's values scatter about the glass's. Springs kept the hot anions from pairing. So fast a quench leaves more disorder than a real glass has, and the composition may really crystallise or unmix. VASP then calculated the cells in r²SCAN+rVV10 at one k-point, without spin. A cell counts as relaxed if no force is over 0.15 eV/Å. A learned potential proposes how the ions follow a strain or a field, and directions in which it slides are pinned. That can leave one cell's modulus a fifth too high. The moduli are Voigt's averages, an upper bound. Neighbours are counted within 1.32 times the cation's usual distance to its three nearest anions, and their means are over the cations. The mean bond length averages each kind of bond's median. The formation energy is from the elements' crystals and molecules, whose runs had their own cutoff and k-meshes, with no correction. The electrons' responses are plain r²SCAN's. ε∞ is from our DFT code, by perturbation theory on a 3×3×3 mesh, with the cells as VASP had relaxed them. The ions' part of κ is VASP's, with Born charges from a finite field at one k-point. The spectrum is VASP's, of independent electrons on a 3×3×3 mesh, with the empty bands raised by HSE06's shift. Tauc's line is fitted where α is 30,000 to 200,000 per cm, and no gap is given where it ends well below the cells' lowest transitions. The index is at 633 nm, from our DFT code's ε∞, with that spectrum's dispersion.", "check_against_measurements": {"summary": "Against measurements on dense films and bulk glasses of oxides and oxynitrides, this method's mean error, and its root-mean-square error in a change, were: density 1% low and 5% (45 cases); Young's modulus 18% low and 21% (29 cases); index 1% high and 3% (34 cases); dielectric constant κ 3% low and 37% (76 cases); Tauc gap 13% low and 23% (31 cases, and 1 with no value). Over amorphous materials of all sorts, they were 1% high and 2% for 50 bond lengths, and 1% high and 13% for 53 coordination numbers. No formation energy or thermal conductivity was compared. Those cases had ε∞ from VASP's finite field at one k-point, so the index and κ with our DFT code's ε∞ haven't been compared with measurements.", "properties": {"density": {"bar": "met", "least_change_taken_as_resolved": "12%"}, "Young's modulus": {"bar": "missed, with an error in a change of 21% (23% among films), against a bar of 11% and 64% for predicting no change", "least_change_taken_as_resolved": "26%"}, "refractive index": {"bar": "missed, with an error in a change of 4.1% among films, against a bar of 3.5% and 19% for predicting no change", "least_change_taken_as_resolved": "7%"}, "dielectric constant κ": {"bar": "missed, with an error in a change of 37% (45% among films), against a bar of 15% and 90% for predicting no change", "least_change_taken_as_resolved": "57%"}, "mean bond length": {"bar": "missed, with an error in a change of 2.7% among films, against a bar of 2% and 22% for predicting no change", "least_change_taken_as_resolved": "4%"}, "mean coordination number": {"bar": "missed, with an error in a change of 13% (15% among films), against a bar of 10% and 69% for predicting no change", "least_change_taken_as_resolved": "17%"}}}, "atoms_in_the_cell": {"Ga": 12, "O": 61, "Sn": 15, "Zn": 13}, "density_g_per_cm3": 6.086, "youngs_modulus_gpa": 126.888, "mean_coordination": 5.2, "mean_bond_length_angstrom": 2.004, "formation_energy_ev_per_atom": -1.794, "static_dielectric_constant": 13.771, "refractive_index": 2.075, "bulk_modulus_gpa": 116.629, "shear_modulus_gpa": 48.112, "electronic_dielectric_constant": 4.115, "hse06_gap_between_levels_at_gamma_ev": 2.429, "failures": [], "structure_from_the_learned_potential": {"cubic_cell_side_angstrom": 10.684, "positions_angstrom": {"Ga": [[5.796, 1.869, 1.242], [5.043, 7.007, 5.178], [1.142, 3.133, 5.778], [5.531, 3.388, 5.747], [0.558, 2.699, 0.244], [3.608, 1.456, 6.928], [1.61, 7.232, 8.941], [6.078, 4.567, 2.923], [7.774, 6.277, 7.051], [9.51, 8.659, 0.407], [2.024, 3.895, 8.371], [9.045, 9.733, 3.454]], "O": [[8.293, 7.423, 8.367], [1.577, 8.623, 5.53], [4.665, 4.271, 9.399], [1.948, 2.984, 4.077], [0.205, 6.126, 3.071], [4.465, 3.878, 3.639], [5.218, 7.358, 9.346], [9.268, 8.336, 2.24], [0.248, 10.446, 3.576], [0.348, 3.846, 7.504], [1.3, 5.241, 5.312], [4.718, 5.07, 6.081], [10.68, 7.319, 10.418], [8.184, 2.045, 8.435], [7.199, 9.723, 7.616], [4.884, 9.034, 5.01], [8.638, 9.761, 9.85], [7.147, 9.016, 3.573], [0.009, 4.539, 0.901], [2.727, 3.129, 6.843], [2.94, 1.243, 8.79], [0.327, 7.273, 7.681], [8.479, 0.648, 2.804], [0.283, 9.981, 0.362], [3.08, 0.07, 3.185], [9.651, 3.486, 3.169], [2.543, 8.919, 8.601], [2.848, 10.153, 0.287], [5.534, 0.939, 2.807], [6.564, 5.178, 7.863], [6.933, 3.133, 1.966], [5.895, 6.428, 3.571], [4.84, 8.284, 1.773], [2.048, 3.617, 10.166], [3.987, 2.456, 1.34], [5.53, 9.806, 10.173], [0.102, 10.205, 7.736], [8.998, 5.469, 6.006], [1.705, 8.172, 2.382], [4.46, 1.895, 5.279], [2.454, 5.194, 1.868], [7.951, 5.506, 2.536], [6.757, 7.364, 5.96], [4.096, 7.394, 6.805], [0.261, 1.593, 9.4], [7.109, 0.619, 5.446], [4.694, 10.626, 7.37], [5.166, 5.289, 1.341], [1.16, 1.656, 1.691], [10.594, 1.725, 5.888], [6.083, 1.802, 10.144], [3.368, 6.674, 4.192], [5.715, 2.583, 7.453], [2.626, 7.034, 10.585], [7.865, 4.516, 10.217], [6.946, 3.586, 4.572], [9.255, 9.383, 5.34], [9.394, 2.25, 0.668], [2.571, 5.682, 8.28], [7.616, 7.735, 0.394], [2.34, 0.239, 6.142]], "Sn": [[7.262, 7.432, 2.316], [3.688, 4.256, 0.507], [4.613, 5.862, 8.063], [6.954, 8.609, 9.334], [6.684, 3.477, 9.058], [8.688, 4.055, 1.26], [1.433, 7.158, 4.237], [0.404, 10.406, 5.677], [7.003, 9.341, 5.626], [1.467, 10.62, 9.326], [4.029, 8.526, 10.603], [3.675, 1.988, 3.402], [0.998, 6.486, 1.21], [3.422, 9.247, 6.58], [1.576, 10.26, 1.952]], "Zn": [[3.176, 4.749, 4.859], [7.19, 1.648, 3.827], [4.695, 0.635, 9.322], [4.087, 6.574, 2.381], [9.958, 2.174, 7.715], [0.818, 4.184, 2.964], [0.043, 5.671, 6.795], [9.664, 8.674, 7.934], [8.907, 0.965, 10.009], [10.081, 1.625, 2.646], [8.664, 4.596, 4.387], [6.902, 0.978, 7.318], [4.866, 9.756, 3.13]]}}, "structure_relaxed_by_dft": {"cubic_cell_side_angstrom": 10.663, "positions_angstrom": {"Ga": [[5.802, 1.841, 1.242], [5.022, 6.985, 5.181], [1.124, 3.153, 5.762], [5.511, 3.386, 5.713], [0.549, 2.696, 0.241], [3.621, 1.473, 6.924], [1.591, 7.23, 8.935], [6.082, 4.558, 2.925], [7.765, 6.256, 7.039], [9.489, 8.633, 0.39], [2.023, 3.875, 8.364], [9.031, 9.698, 3.442]], "O": [[8.286, 7.394, 8.364], [1.585, 8.623, 5.511], [4.65, 4.26, 9.383], [1.954, 2.972, 4.06], [0.194, 6.11, 3.07], [4.475, 3.859, 3.648], [5.204, 7.346, 9.319], [9.252, 8.298, 2.226], [0.25, 10.423, 3.568], [0.336, 3.839, 7.511], [1.282, 5.211, 5.309], [4.706, 5.077, 6.063], [0.019, 7.3, 10.376], [8.148, 2.052, 8.399], [7.19, 9.694, 7.597], [4.872, 9.02, 5.009], [8.619, 9.748, 9.821], [7.133, 8.99, 3.563], [0.002, 4.553, 0.879], [2.726, 3.144, 6.815], [2.922, 1.265, 8.779], [0.328, 7.296, 7.645], [8.458, 0.635, 2.786], [0.293, 9.952, 0.353], [3.075, 0.051, 3.187], [9.64, 3.471, 3.157], [2.545, 8.911, 8.598], [2.86, 10.141, 0.294], [5.532, 0.923, 2.811], [6.547, 5.154, 7.841], [6.93, 3.117, 1.966], [5.878, 6.412, 3.569], [4.864, 8.254, 1.771], [2.044, 3.613, 10.163], [3.99, 2.449, 1.342], [5.533, 9.789, 10.171], [0.108, 10.198, 7.715], [9.0, 5.476, 5.982], [1.7, 8.154, 2.38], [4.456, 1.873, 5.259], [2.451, 5.173, 1.881], [7.942, 5.505, 2.523], [6.74, 7.347, 5.956], [4.071, 7.386, 6.809], [0.248, 1.596, 9.371], [7.11, 0.62, 5.435], [4.691, 10.604, 7.381], [5.168, 5.282, 1.334], [1.173, 1.652, 1.688], [10.564, 1.73, 5.862], [6.072, 1.796, 10.116], [3.345, 6.659, 4.187], [5.657, 2.575, 7.433], [2.64, 7.006, 10.583], [7.846, 4.498, 10.188], [6.957, 3.591, 4.571], [9.248, 9.343, 5.338], [9.369, 2.244, 0.668], [2.553, 5.674, 8.275], [7.597, 7.707, 0.382], [2.338, 0.255, 6.139]], "Sn": [[7.215, 7.418, 2.295], [3.684, 4.246, 0.514], [4.594, 5.848, 8.048], [6.937, 8.588, 9.31], [6.66, 3.466, 9.028], [8.671, 4.05, 1.251], [1.414, 7.144, 4.241], [0.406, 10.396, 5.666], [6.994, 9.321, 5.61], [1.459, 10.607, 9.306], [4.027, 8.511, 10.585], [3.666, 1.969, 3.39], [1.002, 6.476, 1.216], [3.415, 9.239, 6.571], [1.578, 10.238, 1.948]], "Zn": [[3.16, 4.73, 4.843], [7.197, 1.664, 3.823], [4.665, 0.636, 9.336], [4.074, 6.559, 2.384], [9.918, 2.178, 7.685], [0.829, 4.159, 2.944], [0.047, 5.664, 6.823], [9.619, 8.68, 7.887], [8.876, 0.973, 9.973], [10.067, 1.611, 2.645], [8.677, 4.604, 4.368], [6.843, 0.966, 7.306], [4.866, 9.73, 3.131]]}}, "run_times": ["r²SCAN response to a field in our DFT code, 4 runs (96 to 101 atoms): 27 to 30 s each on one H100."]}